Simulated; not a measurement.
{"formula": "Cu2PuS3", "space_group": "P2_1/m", "property": "plasma frequency and Fermi velocity", "method": {"name": "r²SCAN+rVV10", "program": "The DFT code and BoltzTraP2 26.3.1", "known_error": "In our tests on 28 metals, its plasma frequencies missed the measured ones by 13% in the median and were mostly too high, most of all in the magnets Fe and FeSn, at 1.7 and 2.6 times the measured."}, "notes": ["BoltzTraP2 interpolated the bands from 686 irreducible k-points. The sums over the Fermi surface are at 300 K, without spin–orbit coupling. The plasma frequency is Drude's, unscreened. All electrons are taken to have one mean free path λ, which isn't calculated. Correlations that make electrons heavier are left out.", "In reality an actinide's 5f bands are much changed by spin–orbit coupling and by correlation, which are left out, so these figures are only a rough guide wherever those bands reach the Fermi level.", "These are the figures of the magnetic order that is given, and can change much with that order.", "The remaining notes are on the crystal's structure and ground state.", "A partly filled 5f shell has several states in r²SCAN, and a calculation can end in one that is up to 0.1 eV per atom above the lowest, with another gap and another ranking of the magnetic orders.", "r²SCAN puts the filled 5f levels of plutonium too high and the empty ones too low, which can close a gap, and then makes its magnetic order unreliable.", "r²SCAN+rVV10 can give a metal moments that are too large, or that the real one lacks, and can choose the wrong order."], "caution": "The crystal's structure or ground state is in some doubt; see the notes after the results.", "values": {"plasma_frequency_eV": 0.67, "rms_fermi_velocity_1e5_m_per_s": 1.17, "resistivity_times_mean_free_path_1e-16_ohm_m2": 193, "lowest_plasma_frequency_eV": 0.32, "highest_plasma_frequency_eV": 0.92, "resistivity_times_mean_free_path_along_best_axis_1e-16_ohm_m2": 124, "resistivity_times_mean_free_path_along_worst_axis_1e-16_ohm_m2": 403, "spin_polarisation_of_current_percent": 89}, "structure": {"cell": {"a": 6.401, "b": 3.857, "c": 9.376, "beta": 97.53}, "sites": [["Cu", "2e", 0.1037, 0.25, 0.0759], ["Cu", "2e", 0.7449, 0.25, 0.3344], ["Pu", "2e", 0.6646, 0.25, 0.6757], ["S", "2e", 0.0406, 0.25, 0.8294], ["S", "2e", 0.2562, 0.25, 0.5251], ["S", "2e", 0.4593, 0.25, 0.1602]], "relaxed_in": "r²SCAN+rVV10", "starting_structure": "a calculated one from the Alexandria database"}, "ground_state": {"method": "r²SCAN+rVV10", "program": "dft", "energy_above_hull_meV_per_atom": 110, "magnetic_order": "ferromagnetic", "kind_of_order_is_decided_in_this_method": false}, "notes_on_the_results": {"notes": ["The plasma frequency is 0.92 eV along b, 0.64 at 12° from the normal to the ab plane and 0.32 at 12° from a, with a root mean square of 0.67.", "The resistivity times λ is 124 × 10⁻¹⁶ Ω m² along b, 199 at 5° from [101] and 403 at 24° from a, with a harmonic mean of 193.", "The mean plasma frequency is 0.65 eV for the majority spin and 0.16 eV for the minority spin, which add in squares. In these sums the two spins have 0.22 and 0.02 states per eV and atom, with root-mean-square velocities of 1.18 and 1.05 × 10⁵ m/s. With one relaxation time, the current's spin polarisation is 89%, in favour of the majority spin.", "The remaining notes are on the crystal's structure and ground state.", "The ground state's moments on plutonium are the spins alone, without the orbital moments that spin–orbit coupling brings. The real moments on plutonium, and their order, may be quite different, or they may vanish.", "The magnetic order is undecided, since the lowest states are too close to rank with confidence."]}, "run_times": {"this_property": ["r²SCAN+rVV10 single point with band energies, 6 runs (12 atoms, 432 k-points, spin-polarised): from 70 s (bands at 102 k-points) to 4.0 min (bands at 320 k-points) on 16 vCPUs, summing to 13 min.", "BoltzTraP2, band interpolation and Boltzmann transport, 3 runs (12 atoms, 14 bands): from 5 s (102 irreducible k-points) to 7 s (686 irreducible k-points) on 4 vCPUs (AMD EPYC), summing to 18 s.", "Together these used 3.5 vCPU-hours."]}}